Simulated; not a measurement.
{"material": "SbI₃ on Bi₂Te₂S", "family": "stacked monolayers of unlike semiconductors", "design": {"first": "Bi2Te2S", "second": "SbI3"}, "what": "The band offsets of one monolayer on another. The barrier for an electron is the second sheet's conduction edge less the first's, and for a hole the first's valence edge less the second's. Where a sheet's two faces are of different elements, the one named last faces the other sheet. A polar sheet's free structure may be given either way up. No sheet's stability was tested. Structures are Cartesian, in Å.", "method": "The programs are VASP 6.6.1 (our patched build r9) and our DFT code, both without spin polarisation. Each free sheet is relaxed in r²SCAN+rVV10 in VASP, within its structure type, after a rough relaxation in PBEsol. Its band edges against the vacuum are from HSE06 in VASP, plus a shift by spin–orbit coupling. Its r²SCAN edges, which are given for comparison, are also VASP's, without the coupling. For Bi₂Te₂S, the spin–orbit shift is the difference between HSE06's bands with and without the coupling, in our DFT code. That sheet's bands are then interpolated onto a finer k-mesh, with the help of r²SCAN's bands with the coupling, also from our DFT code. For SbI₃, the spin–orbit shift is from r²SCAN in VASP. A slightly strained common cell gives the spacing, the binding and the dipole that joining makes, which is added to the offsets. The stack is relaxed in r²SCAN+rVV10 in VASP, with no dipole correction, and then in our DFT code, with a dipole correction, to forces of 0.03 eV/Å. Its binding and dipole are from single points in r²SCAN+rVV10 in our DFT code, with a dipole correction and without spin–orbit coupling. The common cell stands for a twisted or incommensurate stack, on which the spacing and binding depend. The sheets' mixing of states and screening of each other are left out, as are excitons, and an alloy is one ordered cell. The check against measurements used only VASP, with spin–orbit shifts from r²SCAN, so the steps in our DFT code are untested against measurement.", "check_against_measurements": {"summary": "No barrier for electrons was scored against a measurement in this family. Five between dichalcogenides of Mo, W or Pt were missed by 0.07 eV on average (Baranowski 2017, Li 2021, Catanzaro 2023, Zhao 2024, Zhang 2025). The one that was found for another sheet, from MoS₂ into BN, is converted from two measurements for holes that disagree (Xing 2020, Huberich 2026), and the calculation is 1.3 eV under their mean. The barrier for holes failed its check, mostly through doubtful measurements that it missed by up to 2.8 eV, as from WSe₂ into SnS₂ (Zribi 2019). It was 0.4 to 0.5 eV too small into BN from three dichalcogenides (Ulstrup 2019, Sushko 2020, Magorrian 2022), and 0.4 too large from MoSe₂ into PbI₂ (Xiao 2020). From WS₂ into GaS it is 0.97 eV, against 0.58 for stoichiometric GaS and 0.92 for a sulphur-poor film (Lu 2021). The least change below is a guess from those misses. No binding energy was checked.", "properties": {"barrier for electrons": {"bar": "unchecked", "least_change_taken_as_resolved": "0.6 eV"}}, "failed": {"barrier for holes": "an error in a change of 1.12 eV, against a bar of 0.35 and 1.07 for predicting no change, mostly through three doubtful measurements among nine"}}, "first": {"name": "Bi2Te2S", "formula": "Bi2Te2S", "structure_type": "five planes, like Bi₂Te₃", "edges_against_the_facing_vacuum_eV": {"r2SCAN": {"valence": -5.664, "conduction": -4.424}, "HSE06": {"valence": -5.842, "conduction": -4.404}, "HSE06_with_spin_orbit_shift": {"valence": -5.607, "conduction": -5.032}}, "edges_in_this_cell's_zone": ["0.12 Å⁻¹ from Γ", "Γ"], "gap_eV": 0.576, "least_direct_gap_eV": 0.724, "vacuum_rise_from_far_to_facing_side_eV": 0.0, "before_relaxing": {"symbols": ["Te", "Bi", "S", "Bi", "Te"], "cell": [[4.5, 0.0, 0.0], [-2.25, 3.897114, 0.0], [0.0, 0.0, 18.231097]], "positions": [[0.0, 0.0, 7.0], [0.0, 2.598076, 8.5], [2.25, 1.299038, 9.115549], [0.0, 0.0, 9.731097], [0.0, 2.598076, 11.231097]]}, "relaxed": {"symbols": ["Te", "Bi", "S", "Bi", "Te"], "cell": [[4.242655, 0.0, 0.0], [-2.121328, 3.674247, 0.0], [0.0, 0.0, 21.050007]], "positions": [[0.0, 0.0, 7.0], [0.0, 2.449498, 8.779352], [2.121328, 1.224749, 10.525004], [-0.0, 0.0, 12.270655], [0.0, 2.449498, 14.050007]]}}, "second": {"name": "SbI3", "formula": "SbI3", "structure_type": "a honeycomb of octahedra, like BiI₃", "edges_against_the_facing_vacuum_eV": {"r2SCAN": {"valence": -6.303, "conduction": -3.848}, "HSE06": {"valence": -6.57, "conduction": -3.783}, "HSE06_with_spin_orbit_shift": {"valence": -6.431, "conduction": -4.015}}, "edges_in_this_cell's_zone": ["0.33 Å⁻¹ from Γ", "Γ"], "gap_eV": 2.416, "least_direct_gap_eV": 2.592, "vacuum_rise_from_far_to_facing_side_eV": 0.0, "before_relaxing": {"symbols": ["I", "I", "I", "Sb", "I", "I", "Sb", "I"], "cell": [[7.034205, 0.0, 0.0], [-3.517102, 6.0918, 0.0], [0.0, 0.0, 17.204883]], "positions": [[1.172367, 2.0306, 7.0], [2.344735, 0.0, 10.204883], [4.68947, -0.0, 7.0], [0.0, 4.0612, 8.602441], [2.344735, 4.0612, 10.204883], [-2.344735, 4.0612, 7.0], [3.517102, 2.0306, 8.602441], [-1.172367, 2.0306, 10.204883]]}, "relaxed": {"symbols": ["I", "I", "I", "Sb", "I", "I", "Sb", "I"], "cell": [[7.439989, 0.0, 0.0], [-3.719994, 6.443219, 0.0], [0.0, 0.0, 17.555142]], "positions": [[1.267696, 2.195714, 7.0], [2.535392, 0.0, 10.555142], [4.904597, 0.0, 7.0], [0.0, 4.295479, 8.777571], [2.452298, 4.247505, 10.555142], [-2.452298, 4.247505, 7.0], [3.719994, 2.14774, 8.777571], [-1.267696, 2.195714, 10.555142]]}}, "alignment": "type I, with both carriers lowest in Bi₂Te₂S", "barriers_from_first_into_second_eV": {"electron": 0.988, "hole": 0.852}, "stack": {"principal_strains": [[-0.0135, -0.0135], [0.0141, 0.0141]], "spacing_A": 3.638, "rigid_binding_meV_per_A2": 11.54, "rise_of_second_sheet_by_the_dipole_eV": -0.028, "before_relaxing": {"symbols": ["Te", "Bi", "S", "Bi", "Te", "Te", "Bi", "S", "Bi", "Te", "Te", "Bi", "S", "Bi", "Te", "Te", "Bi", "S", "Bi", "Te", "Te", "Bi", "S", "Bi", "Te", "Te", "Bi", "S", "Bi", "Te", "Te", "Bi", "S", "Bi", "Te", "Te", "Bi", "S", "Bi", "Te", "Te", "Bi", "S", "Bi", "Te", "Te", "Bi", "S", "Bi", "Te", "Te", "Bi", "S", "Bi", "Te", "Te", "Bi", "S", "Bi", "Te", "Te", "Bi", "S", "Bi", "Te", "I", "I", "I", "Sb", "I", "I", "Sb", "I", "I", "I", "I", "Sb", "I", "I", "Sb", "I", "I", "I", "I", "Sb", "I", "I", "Sb", "I", "I", "I", "I", "Sb", "I", "I", "Sb", "I"], "cell": [[15.089985, 0.0, 0.0], [-7.544992, 13.06831, 0.0], [0.0, 0.0, 28.232149]], "positions": [[-3.482304, 12.063056, 7.0], [-1.741152, 10.387631, 8.779352], [-4.062689, 9.717461, 10.525004], [-3.482304, 12.063056, 12.270655], [-1.741152, 10.387631, 14.050007], [0.580384, 11.057801, 7.0], [2.321536, 9.382376, 8.779352], [-0.0, 8.712206, 10.525004], [0.580384, 11.057801, 12.270655], [2.321536, 9.382376, 14.050007], [4.643073, 10.052546, 7.0], [6.384224, 8.377122, 8.779352], [4.062688, 7.706952, 10.525004], [4.643073, 10.052546, 12.270655], [6.384224, 8.377122, 14.050007], [8.705761, 9.047292, 7.0], [10.446913, 7.371867, 8.779352], [8.125376, 6.701697, 10.525004], [8.705761, 9.047292, 12.270655], [10.446913, 7.371867, 14.050007], [-2.321536, 8.042037, 7.0], [-0.580384, 6.366613, 8.779352], [-2.901921, 5.696443, 10.525004], [-2.321536, 8.042037, 12.270655], [-0.580384, 6.366613, 14.050007], [1.741152, 7.036783, 7.0], [3.482304, 5.361358, 8.779352], [1.160768, 4.691188, 10.525004], [1.741152, 7.036783, 12.270655], [3.482304, 5.361358, 14.050007], [5.803841, 6.031528, 7.0], [7.544993, 4.356103, 8.779352], [5.223456, 3.685933, 10.525004], [5.803841, 6.031528, 12.270655], [7.544993, 4.356103, 14.050007], [9.866529, 5.026273, 7.0], [11.607681, 3.350849, 8.779352], [9.286144, 2.680679, 10.525004], [9.866529, 5.026273, 12.270655], [11.607681, 3.350849, 14.050007], [-1.160768, 4.021019, 7.0], [0.580384, 2.345594, 8.779352], [13.348833, 1.675424, 10.525004], [-1.160768, 4.021019, 12.270655], [0.580384, 2.345594, 14.050007], [2.90192, 3.015764, 7.0], [4.643072, 1.340339, 8.779352], [2.321536, 0.670169, 10.525004], [2.90192, 3.015764, 12.270655], [4.643072, 1.340339, 14.050007], [6.964609, 2.010509, 7.0], [8.705761, 0.335085, 8.779352], [-1.160768, 12.733225, 10.525004], [6.964609, 2.010509, 12.270655], [8.705761, 0.335085, 14.050007], [11.027297, 1.005255, 7.0], [5.223456, 12.39814, 8.779352], [2.90192, 11.72797, 10.525004], [11.027297, 1.005255, 12.270655], [5.223456, 12.39814, 14.050007], [0.0, 0.0, 7.0], [-5.803841, 11.392886, 8.779352], [6.964608, 10.722716, 10.525004], [0.0, 0.0, 12.270655], [-5.803841, 11.392886, 14.050007], [-2.176908, 4.477452, 21.232149], [10.341902, 4.477452, 17.677007], [9.14058, 2.396703, 21.232149], [0.31, 4.526104, 19.454578], [-0.975587, 2.396704, 17.677007], [1.511321, 6.704155, 21.232149], [11.62749, 2.348052, 19.454578], [-0.891321, 6.704155, 17.677007], [5.368084, 4.477452, 21.232149], [2.796909, 4.477452, 17.677007], [1.595588, 2.396703, 21.232149], [7.854993, 4.526104, 19.454578], [6.569405, 2.396704, 17.677007], [9.056314, 6.704155, 21.232149], [4.082497, 2.348052, 19.454578], [6.653672, 6.704155, 17.677007], [-5.949405, 11.011608, 21.232149], [6.569405, 11.011608, 17.677007], [5.368084, 8.930858, 21.232149], [-3.462496, 11.060259, 19.454578], [-4.748084, 8.930859, 17.677007], [5.283817, 0.17, 21.232149], [7.854993, 8.882207, 19.454578], [2.881175, 0.17, 17.677007], [1.595588, 11.011608, 21.232149], [-0.975587, 11.011608, 17.677007], [-2.176909, 8.930858, 21.232149], [4.082496, 11.060259, 19.454578], [2.796909, 8.930859, 17.677007], [12.82881, 0.17, 21.232149], [0.310001, 8.882207, 19.454578], [10.426168, 0.17, 17.677007]]}, "relaxed": {"symbols": ["Te", "Bi", "S", "Bi", "Te", "Te", "Bi", "S", "Bi", "Te", "Te", "Bi", "S", "Bi", "Te", "Te", "Bi", "S", "Bi", "Te", "Te", "Bi", "S", "Bi", "Te", "Te", "Bi", "S", "Bi", "Te", "Te", "Bi", "S", "Bi", "Te", "Te", "Bi", "S", "Bi", "Te", "Te", "Bi", "S", "Bi", "Te", "Te", "Bi", "S", "Bi", "Te", "Te", "Bi", "S", "Bi", "Te", "Te", "Bi", "S", "Bi", "Te", "Te", "Bi", "S", "Bi", "Te", "I", "I", "I", "Sb", "I", "I", "Sb", "I", "I", "I", "I", "Sb", "I", "I", "Sb", "I", "I", "I", "I", "Sb", "I", "I", "Sb", "I", "I", "I", "I", "Sb", "I", "I", "Sb", "I"], "cell": [[15.089985, 0.0, 0.0], [-7.544992, 13.06831, 0.0], [0.0, 0.0, 28.36847]], "positions": [[-3.393353, 12.04198, 7.018321], [-1.653705, 10.36062, 8.811326], [-3.971748, 9.686308, 10.59415], [-3.402586, 12.030885, 12.367081], [-1.659487, 10.337107, 14.146529], [0.667406, 11.032024, 7.012528], [2.41332, 9.355777, 8.80574], [0.085285, 8.680833, 10.58375], [0.653231, 11.031273, 12.334667], [2.402623, 9.365777, 14.12518], [4.739858, 10.02149, 7.015825], [6.48192, 8.349576, 8.819919], [4.165285, 7.690463, 10.582103], [4.734518, 10.03891, 12.346329], [6.466328, 8.370529, 14.159656], [8.807731, 9.020146, 7.021516], [10.541398, 7.339099, 8.823444], [8.233949, 6.679734, 10.588709], [8.804097, 9.021282, 12.372757], [10.545796, 7.32286, 14.172308], [-2.227294, 8.011321, 7.015673], [-0.490767, 6.331438, 8.813061], [-2.804875, 5.647075, 10.587494], [-2.229686, 7.997963, 12.347101], [-0.467436, 6.327271, 14.139551], [1.831456, 7.007098, 7.013455], [3.576282, 5.333801, 8.816459], [1.25636, 4.652469, 10.588087], [1.841031, 7.012794, 12.329025], [3.594311, 5.356642, 14.149056], [5.900023, 6.007085, 7.019217], [7.637597, 4.329441, 8.825067], [5.310065, 3.668558, 10.589074], [5.909587, 6.017586, 12.355965], [7.635385, 4.335, 14.17421], [9.960424, 4.993658, 7.022696], [11.697555, 3.317575, 8.82673], [9.36918, 2.648532, 10.585848], [9.960041, 4.986983, 12.369893], [11.704783, 3.314653, 14.170815], [-1.074146, 3.984736, 7.018507], [0.669897, 2.314899, 8.823937], [13.43489, 1.629792, 10.595621], [-1.061062, 3.977805, 12.363399], [0.688924, 2.318698, 14.184448], [2.98586, 2.990573, 7.019438], [4.731565, 1.316511, 8.823836], [2.406255, 0.647957, 10.601355], [2.997675, 2.989479, 12.36779], [4.732826, 1.306187, 14.173626], [7.048372, 1.989837, 7.019768], [8.790975, 0.310197, 8.818301], [-1.090837, 12.71391, 10.587895], [7.041808, 1.989726, 12.365539], [8.769259, 0.303721, 14.158259], [11.115521, 0.97033, 7.020538], [5.314407, 12.37038, 8.821466], [2.982424, 11.706849, 10.582905], [11.108149, 0.975594, 12.363773], [5.298798, 12.381631, 14.171923], [0.090889, -0.031979, 7.020776], [-5.71246, 11.365071, 8.824805], [7.07177, 10.698656, 10.598634], [0.093165, -0.028902, 12.379814], [-5.717915, 11.358524, 14.189421], [-2.430558, 4.473981, 21.325822], [10.09591, 4.450967, 17.723698], [8.930258, 2.391184, 21.253509], [0.061728, 4.601599, 19.590514], [-1.216546, 2.544101, 17.73983], [1.221868, 6.713912, 21.436248], [11.428084, 2.370271, 19.527435], [-1.16, 6.875631, 17.957552], [5.151017, 4.548148, 21.255916], [2.486745, 4.542683, 17.776967], [1.373816, 2.46561, 21.277713], [7.667659, 4.556866, 19.516423], [6.310927, 2.508492, 17.724085], [8.901299, 6.714389, 21.264857], [3.855763, 2.442829, 19.517794], [6.543198, 6.725827, 17.742342], [-6.129329, 11.059449, 21.266], [6.392941, 10.960056, 17.735078], [5.304981, 8.985701, 21.331494], [-3.634438, 11.169006, 19.556972], [-4.866577, 9.048836, 17.764384], [5.01342, 0.313017, 21.324724], [7.722751, 8.913268, 19.514759], [2.724198, 0.228209, 17.742996], [1.558264, 11.045665, 21.433013], [-1.036582, 11.156975, 17.963472], [-2.361166, 9.12828, 21.427573], [3.952602, 11.076943, 19.586991], [2.626641, 8.885614, 17.978366], [12.694479, 0.241945, 21.268786], [0.128381, 8.967239, 19.70762], [10.335031, 0.139574, 17.762654]]}}, "run_times": ["HSE06 bands of a free sheet in our DFT code, on 12×12 k-points (5 atoms): 15 s on 16 vCPUs (AMD EPYC).", "HSE06 bands of a free sheet with spin–orbit coupling in our DFT code, on 12×12 k-points (5 atoms): 1,096 s on 16 vCPUs (Intel Xeon).", "r²SCAN bands of a free sheet with spin–orbit coupling in our DFT code, on 24×24 k-points (5 atoms): 25 s on 16 vCPUs (Intel Xeon).", "relaxation in r²SCAN+rVV10, in our DFT code (97 atoms): 189 s on 16 vCPUs (AMD EPYC).", "single point in r²SCAN+rVV10, in our DFT code, 3 runs (32 to 97 atoms): 36 to 66 s each on 16 vCPUs (AMD EPYC, Intel Xeon)."]}